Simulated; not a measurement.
{"formula": "Cd5(BO3)3Cl", "space_group": "Cm", "property": "effective masses", "method": {"name": "r²SCAN without spin–orbit coupling or phonons, as the bare bands' conductivity masses, averaged over each edge's carriers at 300 K", "program": "The DFT code and BoltzTraP2 26.3.1", "known_error": "We have no test on bands as narrow as its holes', whose masses depend strongly on the functional, and whose real carriers often hop as small polarons, while in our tests the electrons' masses of 12 semiconductors were 8% off HSE06's."}, "notes": ["A carrier's mass is the harmonic mean over directions.", "The distance to the next band is the least at one k-point, among the states within 0.1 eV of the edge.", "Coordinates of k are in the reciprocal axes of the conventional cell.", "The remaining notes are on the crystal's structure and ground state.", "The gap of an oxide of Zn, Cd, In or tetravalent Sn in r²SCAN is often half the real one."], "structure": {"cell": {"a": 8.208, "b": 16.065, "c": 3.487, "beta": 99.17}, "sites": [["Cd", "2a", 0, 0, 0], ["Cd", "4b", 0.0722, 0.3716, 0.2532], ["Cd", "4b", 0.1982, 0.1755, 0.6018], ["B", "2a", 0.332, 0, 0.6603], ["B", "4b", 0.3796, 0.3012, 0.0217], ["O", "2a", 0.1619, 0, 0.564], ["O", "4b", 0.0181, 0.1479, 0.0365], ["O", "4b", 0.2271, 0.3202, 0.8112], ["O", "4b", 0.3892, 0.2278, 0.2287], ["O", "4b", 0.4101, 0.076, 0.7047], ["Cl", "2a", 0.7615, 0, 0.3975]], "relaxed_in": "r²SCAN", "starting_structure": "a measured one from the Crystallography Open Database"}, "values": {"electron_mass_mₑ": 0.38, "electron_masses_by_direction_mₑ": {"at 14° from the normal to the bc plane": 0.35, "along b": 0.38, "at 14° from c": 0.41}, "electron_density_of_states_mass_mₑ": 0.37, "effective_density_of_conduction_states_at_300_K_per_cm3": 5.7e+18, "conduction_bottom_at": "Γ", "distance_to_the_next_conduction_band_eV": 2.32, "hole_mass_mₑ": 6.2, "hole_masses_by_direction_mₑ": {"at 11° from the normal to the bc plane": 2.8, "along b": 15, "at 11° from c": 17}, "hole_density_of_states_mass_mₑ": 9.8, "effective_density_of_valence_states_at_300_K_per_cm3": 7.7e+20, "valence_top_at": "zone-boundary point k = (0, 0, 0.5)", "distance_to_the_next_valence_band_eV": 0.05}, "ground_state": {"method": "r²SCAN", "program": "dft", "energy_above_hull_meV_per_atom": 4, "magnetic_order": "none"}, "run_times": {"this_property": ["r²SCAN single point with band energies, 6 runs (18 atoms, 48 k-points): from 12 s (bands at 56 k-points) to 37 s (bands at 320 k-points) on 16 vCPUs (AMD EPYC), summing to 2.3 min.", "r²SCAN single point with band energies (18 atoms, 48 k-points, bands at 1 k-point): 27 s on 4 vCPUs (AMD EPYC).", "BoltzTraP2, band interpolation and Boltzmann transport (18 atoms, 4 bands, 591 irreducible k-points): 34 s on 4 vCPUs (AMD EPYC).", "Together these used 41 vCPU-minutes."]}}